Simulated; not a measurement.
{"formula": "MgSc2Se4", "space_group": "Fd-3m", "property": "point defect", "of": {"defect": "Zr on Sc's site"}, "method": {"name": "r²SCAN supercell at one k-point, searched from several starting structures in PBEsol, corrected for its size, and set against HSE06's band edges", "program": "VASP 6.6.1, with our DFT code for the band edges and the permittivity, and pydefect 0.10.1 for the correction"}, "notes": ["Charges from +1 to −1 were calculated, in a supercell of 56 atoms whose images lie 11.2 Å apart. There, at one mean-value k-point, away from Γ, VASP relaxed ten defect structures with PBEsol, and then, with r²SCAN, the best at each charge that the defect held. A relaxation stops, often at its first step in the second functional, once it is predicted to gain under 4 meV more in the first or 8 meV in the second, and that gain is counted. One that runs out of steps may have up to 50 meV left. The size correction (after Kumagai and Oba) uses a static permittivity of 14.6.", "Where Zr has a partly filled d or f shell, its levels are less sure, since r²SCAN misplaces such a shell.", "Only the nearest neighbours are listed, so longer bonds may be left out.", "The remaining notes are on the crystal's structure and ground state.", "The gap in r²SCAN is typically 20 to 30% too narrow, by our tests."], "caution": "The crystal's structure or ground state is in some doubt; see the notes after the results.", "structure": {"origin_choice": 2, "cell": {"a": 11.176}, "sites": [["Mg", "8a", 0.125, 0.125, 0.125], ["Sc", "16d", 0.5, 0.5, 0.5], ["Se", "32e", 0.2575, 0.2575, 0.2575]], "relaxed_in": "r²SCAN", "starting_structure": "a calculated one from the Materials Project"}, "values": {"host_band_gap_eV": 2.03, "stable_charges": [1, 0], "transition_levels": [{"charges": "+1/0", "above_valence_band_eV": 1.74, "below_conduction_band_eV": 0.3}], "formation_energy_with_fermi_level_at_valence_band_top_eV": {"+1": -1.31, "0": 0.43, "-1": 2.56}, "formation_energy_with_fermi_level_in_mid_gap_eV": -0.29, "growth_for_these_energies": {"favours_the_defect": "most", "chemical_potentials_from_elements_at_0_K_eV": {"Zr": -1.37, "Sc": -2.34}, "in_equilibrium_with": ["solid MgSe from the Materials Project", "solid Zr₂Se₃ (structure by analogy)"]}, "unpaired_electrons": {"+1": 0, "0": 1}, "capture_of_a_carrier": {"charge_before": 0, "captures": "hole", "zero_phonon_line_eV": 1.74, "relaxation_energy_eV": 0.23, "mean_phonon_energy_meV": 30, "huang_rhys_factor": 7.5, "classical_barrier_to_nonradiative_capture_eV": 2.5, "emission_peak_if_radiative_eV": 1.51, "emission_width_at_300_K_eV": 0.27}}, "ground_state": {"method": "r²SCAN", "program": "our DFT code", "energy_above_hull_meV_per_atom": 0, "magnetic_order": "none"}, "notes_on_the_results": {"notes": ["Aligned by the mean electrostatic potential, HSE06's valence-band top lies 0.25 eV below r²SCAN's, and its conduction-band bottom 0.24 eV above r²SCAN's, whose gap is 1.54 eV with the supercell's settings. Unless it is said below, a deep level stays put while those edges move, so its depth changes by that edge's shift.", "No negative state was found to be stable in the gap (though the crossing (0/−1) lies only 0.10 eV inside the conduction band).", "At a charge of +1, it has 6 Se at 2.70 Å, where Sc had 6 Se at 2.71 Å. At a charge of 0, with one unpaired electron and 58% of the atoms' spin on one Zr, it has 6 Se at 2.73 Å, where Sc had 6 Se at 2.71 Å.", "At a charge of 0 the defect can capture a hole from the valence-band top, which frees 1.74 eV. The atoms then move, by 1.1 amu^½ Å in mass-weighted distance, and give 0.23 eV to phonons, so the emission peaks at 1.51 eV. Of that relaxation, 0.13 eV is the correction for the cell's size, mostly for the ions' polarisation beyond it. The motion and its forces are only those within the cell. By the forces that set off that motion, the phonons' mean energy is 30 meV, and so the Huang–Rhys factor is 7.5. That makes the band 0.20 eV wide at half its height in the cold, and 0.27 eV at 300 K. The two states' parabolas cross 2.5 eV up, which is the classical barrier to capture without light. Any error in HSE06's gap passes into these energies. Stiff modes rule the phonons' mean energy, so the Huang–Rhys factor is a lower bound. In our tests in GaN, this method's emission peaks were 0.15 to 0.9 eV too low.", "With the Fermi level less than 1.31 eV above the valence-band top its energy is below zero, so it would form until it had pushed the Fermi level back.", "The remaining notes are on the crystal's structure and ground state.", "Learned potentials relaxed some other structures of this formula and put them higher, and DFT didn't calculate them, so one may still be lower."], "on_the_method": {"known_error": "Twenty donors' levels were 0.15 eV from measured ones on average, but the seven deeper than 0.1 eV were 0.4 off and the worst 1.4; formation energies were 0.5 eV off for Schottky and Frenkel pairs, nearly all in halides, and a like calculation of neutral oxygen vacancies was 0.8 eV off."}}, "run_times": {"this_property": ["Our DFT code, r²SCAN single point (14 atoms, 3×3×3 k-mesh): 5 s on 4 vCPUs (AMD EPYC 9R45).", "Our DFT code, HSE06 single point (14 atoms, 3×3×3 k-mesh): 29 s on 16 vCPUs (AMD EPYC).", "Our DFT code, r²SCAN single point with band energies (14 atoms, 4×4×4 k-mesh, bands at 4 k-points): 10 s on 4 vCPUs (AMD EPYC).", "Our DFT code, r²SCAN DFPT Γ-point phonons, permittivity and Born charges with their ground state (14 atoms, 4×4×4 k-mesh, further k-points of its own for the field's response): 1.8 min on 4 vCPUs (AMD EPYC 9R45).", "pydefect, finite-size charge corrections, 16 runs: 2 to 4 s each on 4 vCPUs (AMD EPYC), summing to 35 s.", "Its runs, timed or not, include those on the perfect crystal, and any on an element, but not those behind its hull of competing phases."]}}